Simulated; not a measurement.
{"formula": "BeSiN2", "space_group": "I-42d", "property": "refractive index and optical absorption", "method": {"name": "r²SCAN by independent particles, moved to HSE06's gap, without excitons, local fields, phonons or spin–orbit coupling", "program": "dft", "known_error": "In our tests on 54 crystals with direct gaps over 1.2 eV, it missed the refractive index measured below the gap by 3% on average, while Abbe numbers were about a quarter too high, and absorption near the edge was often only half the measured."}, "notes": ["The remaining notes are on the crystal's structure and ground state.", "The gap in r²SCAN is typically 20 to 30% too narrow, by our tests."], "structure": {"cell": {"a": 4.05, "c": 8.116}, "sites": [["Be", "4a", 0, 0, 0], ["Si", "4b", 0, 0, 0.5], ["N", "8d", 0.2558, 0.25, 0.125]], "relaxed_in": "r²SCAN", "starting_structure": "a calculated one from the Alexandria database"}, "values": {"refractive_index_at_long_wavelengths": 2.03, "electronic_permittivity": 4.12, "refractive_index_at_589_nm": 2.06, "birefringence_at_long_wavelengths": 0.001, "birefringence_at_589_nm": 0.001, "abbe_number": 57, "onset_of_direct_absorption_at_1_per_μm_eV": 6.12, "onset_above_band_gap_eV": 1.25, "onset_of_direct_absorption_at_10_per_μm_eV": 7.34, "direct_absorption_at_589_nm_per_μm": 0, "efficiency_of_an_ideal_solar_cell_0.5_μm_thick_by_direct_absorption_percent": 0.0}, "ground_state": {"method": "r²SCAN", "program": "dft", "energy_above_hull_meV_per_atom": 0, "magnetic_order": "none"}, "notes_on_the_results": {"notes": ["Every transition is moved up by 0.67 eV, which makes the least direct gap 4.87 eV, as in HSE06. That is also its band gap.", "The transition across r²SCAN's least direct gap, at Γ, is forbidden or nearly so: its Kane energy 2|p|²/m is under 0.01 eV. The first transition at that point whose mean Kane energy is 1 eV or more lies 2.32 eV higher.", "Direct absorption that is under 1 per μm, but can still matter in a thick piece, begins at the least direct gap of 4.87 eV.", "Some polarisation reaches 1 per μm at 6.10 eV, and at 6.42 eV all of them do, a spread of 0.31 eV. By axis, it is first reached at 6.42 eV across c and 6.10 eV along c.", "Up to 12 eV, the mean ε₂, smoothed, has a peak of 8.6 at 10.4 eV.", "The onsets share the error of HSE06's gap. In our tests on crystals other than halides to which it gave 4 to 6 eV, HSE06 missed 14 measured band gaps by 0.4 eV on average, nearly always too narrow, and 28 edges of absorption by as much, either way."]}, "run_times": {"this_property": ["HSE06 single point with band energies (8 atoms, 75 k-points, bands at 1 k-point): 4 s on 16 vCPUs (AMD EPYC).", "r²SCAN single point with independent-particle optics, 2 runs (8 atoms, 245 k-points): 4 s (1 k-point for the optics, 13 empty bands) and 14 s (19 empty bands) on 4 vCPUs (AMD EPYC).", "Together these used 2.3 vCPU-minutes."]}}